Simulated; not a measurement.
{"series": "Permittivity and gap: rock-salt MgO, as a (hkl) film clamped to the lattice of TiN", "what_changes": "the film's plane", "about": "These values are gathered from the members' own records, and the series may have further members that aren't given here. A pair of members is compared in the methods that have both. The methods disagree on it if two put it in opposite orders, each by more than any stated margin, and it's otherwise too close to tell if one is within that margin. Signs are counted likewise. A percentage is null where the mean size is within the margin. Agreement between methods doesn't show that they're right.", "quantities": [{"quantity": "1000 over the static permittivity normal to the film", "methods_and_checks": ["DFT in VASP at 0 K, in small ordered cells, from structures that the learned potential PET-MAD proposed. Each functional has its own relaxations. Of the checks against measurements that bear on such cells, r²SCAN+rVV10 passed 2 and missed 1, as the members' records say. Measured films of about Mg₁₃Be₃O₁₆ have a permittivity of 18 (Lee and others), nearly twice MgO's, which this method misses: r²SCAN+rVV10 gives about 9.6, against MgO's 9.5."], "members": [{"member": "(001)", "note": "Its own record lists a doubt.", "r²SCAN+rVV10": 114.3, "PBEsol": 97.5, "LDA": 109.0}, {"member": "(111)", "note": "Its own record lists a doubt.", "r²SCAN+rVV10": 101.6, "PBEsol": 99.7, "LDA": 104.8}], "agreement": {"margin": 0.8, "all methods": {"on_each_member's_sign": {"agree": 2, "disagree": 0}, "on_each_pair's_order": {"agree": 0, "disagree": 1}}, "PBEsol against r²SCAN+rVV10": {"on_each_member's_sign": {"agree": 2, "disagree": 0}, "on_each_pair's_order": {"agree": 0, "disagree": 1}, "mean_difference": -9.35, "mean_absolute_difference_as_percent_of_the_mean_size": 8.7, "mean_absolute_difference_in_changes_between_members_as_percent_of_their_mean_size": 117.3}, "LDA against r²SCAN+rVV10": {"on_each_member's_sign": {"agree": 2, "disagree": 0}, "on_each_pair's_order": {"agree": 1, "disagree": 0}, "mean_difference": -1.05, "mean_absolute_difference_as_percent_of_the_mean_size": 3.9, "mean_absolute_difference_in_changes_between_members_as_percent_of_their_mean_size": 66.9}}}, {"quantity": "1000 over the mean static permittivity", "methods_and_checks": ["DFT in VASP at 0 K, in small ordered cells, from structures that the learned potential PET-MAD proposed. Each functional has its own relaxations. Of the checks against measurements that bear on such cells, r²SCAN+rVV10 passed 2 and missed 1, as the members' records say. Measured films of about Mg₁₃Be₃O₁₆ have a permittivity of 18 (Lee and others), nearly twice MgO's, which this method misses: r²SCAN+rVV10 gives about 9.6, against MgO's 9.5."], "members": [{"member": "(001)", "note": "Its own record lists a doubt.", "r²SCAN+rVV10": 101.5, "PBEsol": 99.7, "LDA": 104.9}, {"member": "(111)", "note": "Its own record lists a doubt.", "r²SCAN+rVV10": 101.3, "PBEsol": 99.8, "LDA": 104.8}], "agreement": {"margin": 0.8, "all methods": {"on_each_member's_sign": {"agree": 2, "disagree": 0}, "on_each_pair's_order": {"agree": 0, "disagree": 0, "too_close_to_tell": 1}}, "PBEsol against r²SCAN+rVV10": {"on_each_member's_sign": {"agree": 2, "disagree": 0}, "on_each_pair's_order": {"agree": 0, "disagree": 0, "too_close_to_tell": 1}, "mean_difference": -1.65, "mean_absolute_difference_as_percent_of_the_mean_size": 1.6, "mean_absolute_difference_in_changes_between_members_as_percent_of_their_mean_size": null}, "LDA against r²SCAN+rVV10": {"on_each_member's_sign": {"agree": 2, "disagree": 0}, "on_each_pair's_order": {"agree": 0, "disagree": 0, "too_close_to_tell": 1}, "mean_difference": 3.45, "mean_absolute_difference_as_percent_of_the_mean_size": 3.4, "mean_absolute_difference_in_changes_between_members_as_percent_of_their_mean_size": null}}}, {"quantity": "the permittivity between fields of ±1 MV/cm normal to the film", "methods_and_checks": ["DFT in VASP at 0 K, in small ordered cells, from structures that the learned potential PET-MAD proposed. Each functional has its own relaxations. For such cells it has no check against measurements."], "members": [{"member": "(001)", "note": "Its own record lists a doubt.", "r²SCAN+rVV10": 8.72, "PBEsol": 10.2, "LDA": 9.17}, {"member": "(111)", "note": "Its own record lists a doubt.", "r²SCAN+rVV10": 9.78, "PBEsol": 10.0, "LDA": 9.5}], "agreement": {"margin": 0.3, "all methods": {"on_each_member's_sign": {"agree": 2, "disagree": 0}, "on_each_pair's_order": {"agree": 0, "disagree": 0, "too_close_to_tell": 1}}, "PBEsol against r²SCAN+rVV10": {"on_each_member's_sign": {"agree": 2, "disagree": 0}, "on_each_pair's_order": {"agree": 0, "disagree": 0, "too_close_to_tell": 1}, "mean_difference": 0.85, "mean_absolute_difference_as_percent_of_the_mean_size": 9.2, "mean_absolute_difference_in_changes_between_members_as_percent_of_their_mean_size": 118.9}, "LDA against r²SCAN+rVV10": {"on_each_member's_sign": {"agree": 2, "disagree": 0}, "on_each_pair's_order": {"agree": 1, "disagree": 0}, "mean_difference": 0.085, "mean_absolute_difference_as_percent_of_the_mean_size": 3.9, "mean_absolute_difference_in_changes_between_members_as_percent_of_their_mean_size": 68.9}}}, {"quantity": "the gap, in eV", "methods_and_checks": ["DFT in VASP at 0 K, in small ordered cells, from structures that the learned potential PET-MAD proposed. Each functional has its own relaxations, but for the hybrids and any G₀W₀, which are on the r²SCAN+rVV10 structures. Of the checks against measurements that bear on such cells, HSE06 passed 1 and missed none, as the members' records say."], "members": [{"member": "(001)", "note": "Its own record lists a doubt.", "r²SCAN+rVV10": 5.61, "PBEsol": 4.66, "LDA": 5.0, "HSE06": 6.51, "dielectric-dependent hybrid": 7.94}, {"member": "(111)", "note": "Its own record lists a doubt.", "r²SCAN+rVV10": 5.54, "PBEsol": 4.67, "LDA": 4.98, "HSE06": 6.45, "dielectric-dependent hybrid": 7.86}], "agreement": {"margin": 0.02, "all methods": {"on_each_member's_sign": {"agree": 2, "disagree": 0}, "on_each_pair's_order": {"agree": 0, "disagree": 0, "too_close_to_tell": 1}}, "PBEsol against r²SCAN+rVV10": {"on_each_member's_sign": {"agree": 2, "disagree": 0}, "on_each_pair's_order": {"agree": 0, "disagree": 0, "too_close_to_tell": 1}, "mean_difference": -0.91, "mean_absolute_difference_as_percent_of_the_mean_size": 16.3, "mean_absolute_difference_in_changes_between_members_as_percent_of_their_mean_size": 114.3}, "LDA against r²SCAN+rVV10": {"on_each_member's_sign": {"agree": 2, "disagree": 0}, "on_each_pair's_order": {"agree": 0, "disagree": 0, "too_close_to_tell": 1}, "mean_difference": -0.585, "mean_absolute_difference_as_percent_of_the_mean_size": 10.5, "mean_absolute_difference_in_changes_between_members_as_percent_of_their_mean_size": 71.4}, "HSE06 against r²SCAN+rVV10": {"on_each_member's_sign": {"agree": 2, "disagree": 0}, "on_each_pair's_order": {"agree": 1, "disagree": 0}, "mean_difference": 0.905, "mean_absolute_difference_as_percent_of_the_mean_size": 16.2, "mean_absolute_difference_in_changes_between_members_as_percent_of_their_mean_size": 14.3}, "dielectric-dependent hybrid against r²SCAN+rVV10": {"on_each_member's_sign": {"agree": 2, "disagree": 0}, "on_each_pair's_order": {"agree": 1, "disagree": 0}, "mean_difference": 2.33, "mean_absolute_difference_as_percent_of_the_mean_size": 41.7, "mean_absolute_difference_in_changes_between_members_as_percent_of_their_mean_size": 14.3}}}]}